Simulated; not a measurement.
{"formula": "Rb4Ge(P2S6)2", "space_group": "C2/c", "property": "relaxed structure and ground state", "method": {"name": "revPBE", "program": "dft", "in_general": "The crystal is relaxed with density functional theory in a plane-wave PAW code, using revPBE, a GGA functional, with spin. DFT starts from a learned potential's guess (PET-MAD or PET-OMat) where that lies near the starting structure, and from the starting structure too where the guess goes far. A few collinear magnetic orders are tried wherever a moment survives, and the relaxation keeps the starting symmetry unless such an order lowers it. All this is at 0 K, for perfectly ordered crystals, without zero-point energy, spin–orbit coupling, a Hubbard U or long-range dispersion forces."}, "structure": {"cell": {"a": 14.085, "b": 8.715, "c": 25.626, "beta": 106.57}, "sites": [["Rb", "8f", 0.11, 0.0584, 0.1764], ["Rb", "8f", 0.2155, 0.4823, 0.5417], ["Ge", "4e", 0, 0.5188, 0.25], ["P", "8f", 0.1037, 0.3214, 0.8709], ["P", "8f", 0.1484, 0.4224, 0.3795], ["S", "8f", 0.057, 0.3014, 0.4101], ["S", "8f", 0.0442, 0.3501, 0.6848], ["S", "8f", 0.0827, 0.2454, 0.9399], ["S", "8f", 0.1323, 0.3714, 0.293], ["S", "8f", 0.1915, 0.203, 0.8364], ["S", "8f", 0.207, 0.0945, 0.5821]], "relaxed_in": "revPBE", "starting_structure": "a measured one from the Crystallography Open Database", "before_relaxation": {"space_group": "C2/c", "cell": {"a": 12.322, "b": 8.046, "c": 23.574, "beta": 100.62}, "sites": [["Rb", "8f", 0.0935, 0.0725, 0.1861], ["Rb", "8f", 0.1882, 0.4802, 0.5482], ["Ge", "4e", 0, 0.5259, 0.25], ["P", "8f", 0.0905, 0.2996, 0.8719], ["P", "8f", 0.146, 0.4361, 0.3837], ["S", "8f", 0.0431, 0.303, 0.4194], ["S", "8f", 0.0674, 0.343, 0.6817], ["S", "8f", 0.0683, 0.2154, 0.9465], ["S", "8f", 0.1393, 0.3682, 0.2941], ["S", "8f", 0.1826, 0.1726, 0.8266], ["S", "8f", 0.1983, 0.0642, 0.5784]]}}, "values": {"volume_Å3_per_atom": 35.89, "density_g_per_cm3": 2.03, "formation_energy_eV_per_atom": -0.667, "band_gap_eV": 2.31, "least_direct_gap_eV": 2.35, "magnetic_order": "none"}, "measured": ["The calculation began from the structure of COD 4119039 (Morris et al., Journal of the American Chemical Society, 2012, doi:10.1021/ja309386e)."], "notes_on_the_results": {"notes": ["Relaxed Rb₄Ge(P₂S₆)₂: space group C2/c, 42 atoms in the primitive cell, 35.89 Å³ per atom, 2.03 g/cm³", "Neighbours: Rb1 has 6 S at 3.37 to 3.99 Å [1 more S at 4.32 Å]. Rb2 has 7 S at 3.55 to 3.96 Å [2 more S at 4.74 to 4.82 Å]. Ge has 4 S (2 at 2.25 and 2 at 2.27 Å) [GeS₄ tetrahedron, angles 107 to 119°]. P1 and P2 have 3 S at 1.99 to 2.21 Å and 1 P at 2.31 Å. S1 and S6 have 1 P at 1.99 to 2.00 Å and 3 Rb at 3.37 to 3.96 Å. S2 has 1 P at 2.18 Å, 1 Ge at 2.25 Å (P–S–Ge 97°) and 1 Rb at 3.70 Å. S3 and S5 have 1 P at 1.99 to 2.00 Å and 2 Rb at 3.57 to 3.63 Å. S4 has 1 P at 2.21 Å, 1 Ge at 2.27 Å (P–S–Ge 102°) and 2 Rb at 3.85 and 3.99 Å. The shortest Rb–P distance is 4.03 Å.", "DFT ends in this structure from a learned potential's guess, which lay near the starting structure.", "Formation energy: −0.667 eV per atom, from bcc Rb (space group Im-3m), Ge (space group Fd-3m), black P (space group Cmce; measured enthalpies usually start from red P or else from white P, which lies higher) and orthorhombic S₈ (space group Fddd).", "Magnetism: no moments survive from a start with parallel spins.", "Band gap (revPBE): 2.31 eV, indirect, from the zone-boundary point k = (0.5, 0.5, −0.5) to Γ. The least direct gap is 2.35 eV, at Γ. Here k is in the reciprocal axes of the conventional cell."]}, "run_times": {"this_calculation": ["The learned potential PET-MAD, first guess at the structure, which DFT may not use (42 atoms): 11 s on 4 vCPUs (Intel Xeon).", "revPBE single point (42 atoms, 9 k-points, spin-polarised): 8 s on 16 vCPUs (AMD EPYC).", "revPBE relaxation, 3 runs (42 atoms): from 18 s (36 k-points, 2 steps) to 28 s (9 k-points, 17 steps) on 16 vCPUs (AMD EPYC), summing to 65 s.", "revPBE single point with band energies, 2 runs (42 atoms, 9 k-points): 26 s (bands at 27 k-points) and 28 s (bands at 37 k-points) on 16 vCPUs (AMD EPYC).", "Together these used 35 vCPU-minutes."]}}